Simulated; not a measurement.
{"material": "amorphous SiO₂/largely crystalline HfO₂ with an oxide layer of 50% Mo and 50% Tm", "family": "dipole layers between amorphous silica and largely crystalline hafnia", "design": {"dopant": "Mo", "codopant": "Tm", "share": 50}, "added_cations_1e14_per_cm2": {"Mo": 3.63, "Tm": 3.63}, "method": "Learned potentials made this structure. NEP89 quenched the two films, and PET-MAD relaxed them, and then, with every mass set to 25 u, melted the middle of the stack at 5000 K, held it at 3200 K for 4.5 ps, cooled it to 1400 K in 9 ps and then to 100 K, and relaxed it. r²SCAN in our DFT code at 500 eV (PAW, Γ point, dipole correction) then relaxed it for up to 12 steps, towards 0.12 eV/Å. Atoms tagged 0 stayed where the potentials put them, and those tagged 2 moved as one body. The undoped stacks' and crystalline oxides' values were calculated beforehand in our DFT code, with the same PAW files. A threshold shift is the vacuum step of a blank, which is the same stack with a layer of HfO₂, less this stack's. The learned potential is poor for open 4f shells, so it melted Lu in place of Tm, and only the DFT relaxation tells the two apart. There Tm is trivalent, with its 4f electrons held in the core, so their levels are left out of the gap.", "check_against_measurements": "This method missed its check: for six elements, differences between mean shifts were 0.32 V off, where 0.25 was allowed and predicting no change gives 0.44. That supports a large change's direction, and not its size. The other quantities are unchecked. No measured shift was compared for Mo. No measured shift was compared for Tm.", "limits": "There is no silicon channel, gate metal or fixed charge, and the layer was put at the interface by hand. The potentials have no explicit long-range electrostatics. PET-MAD's energies favour large dipoles more than r²SCAN's do, so it probably exaggerates differences between layers. The slab's free faces can set its gap. The melt's height is fixed by an assumed volume for each oxide, which the added thickness mostly repeats.", "note": "This is one small glass. Its step scatters from glass to glass by 0.6 to 1.2 V, depending on the layer, so only the mean of many is a prediction. A state's shares are as our DFT code divides it among the atoms, and another division would give other shares.", "caution": "Some of these results are doubtful; see the notes after them.", "zero_of_the_shifts": "The blank only adds HfO₂ to HfO₂, which should shift nothing, yet its vacuum step lies 0.26 ± 0.05 V from that of the stack with no layer, for an unknown cause. So the zero of these shifts is unsure by about that much, and those from the blank were mostly more negative than the measured ones. This layer's mean shift is negative from the blank and positive from the stack with no layer, so the calculation doesn't show which way it moves a threshold.", "threshold_shift_of_all_cells_V": {"mean": -0.023, "standard_error": 0.073, "cells": 126, "mean_from_the_stack_with_no_layer": 0.239}, "r2SCAN": {"vacuum_step_hafnia_less_silica_eV": -2.075, "slab_gap_eV": 2.329, "highest_filled_state_shares": {"Si": 0.01, "O": 0.91, "Hf": 0.0, "Tm": 0.07, "Mo": 0.01}, "lowest_empty_state_shares": {"Si": 0.0, "O": 0.39, "Hf": 0.02, "Tm": 0.01, "Mo": 0.58}, "threshold_shift_V": 0.143, "largest_force_left_eV_per_angstrom": 0.086, "dopants": {"Mo": {"effective_coordination_number": 4.08, "oxygen_bond_angstrom": 1.793, "share_of_its_oxygens_on_Si": 0.18, "share_of_its_oxygens_on_Hf": 0.29}, "Tm": {"effective_coordination_number": 5.03, "oxygen_bond_angstrom": 2.172, "share_of_its_oxygens_on_Si": 0.29, "share_of_its_oxygens_on_Hf": 0.43}}, "Si_O_Si_bridges": 43, "oxygens_on_one_Si": 10, "O_O_bonds": 0}, "structure_from_the_learned_potentials": {"cell_angstrom": [10.5, 10.5, 30.0], "elements": "Si O O O O Si Si O O O Si O Si O O Si Si O Si Si O O O O O O O Si O O Si O O O O O O O Si O Si Si O O Si O Si O O O O Si O O O O Si O O O Si O O Si O O Si O O Si Si Si O Hf Hf O O O O O O O O Hf O Hf O O O O O Hf O Hf O Hf O O O O O Hf Hf O O Hf Hf O O O O O Hf Hf O O O O Hf Hf O O O O Hf Hf O O O O Hf Hf O O Hf Hf O Hf Hf O O O Hf O O Tm Mo O O Mo O O Tm Tm O O Mo O O O O O O O Mo O O O Tm O", "tags": "00000101101101110010101010110010110000110110010101101101111000011010010022122212111111222121212112212111221211122211112212211211122222211221221111111111111111111111111111", "positions_angstrom": [[2.89, 8.423, 5.788], [7.888, 6.806, 6.136], [8.286, 2.009, 7.114], [9.665, 8.575, 5.64], [4.387, 8.602, 5.212], [7.236, 10.062, 13.639], [6.776, 9.222, 8.669], [3.508, 3.373, 10.75], [8.659, 1.811, 17.39], [8.072, 8.752, 7.806], [1.054, 6.571, 10.769], [9.324, 3.642, 9.793], [1.938, 3.24, 6.855], [7.015, 0.403, 9.066], [7.122, 4.688, 15.089], [8.91, 5.23, 9.856], [1.843, 8.073, 8.329], [3.144, 2.26, 6.375], [8.103, 4.76, 13.778], [1.388, 6.0, 6.33], [6.564, 2.328, 10.651], [4.971, 0.527, 5.623], [4.18, 2.601, 13.172], [1.742, 9.541, 5.431], [7.075, 3.075, 19.468], [8.966, 5.626, 8.324], [7.427, 5.453, 10.441], [6.803, 4.926, 16.681], [0.643, 9.047, 7.788], [0.4, 2.81, 6.551], [10.097, 2.22, 10.005], [2.182, 4.626, 6.092], [5.495, 4.484, 12.045], [8.711, 9.447, 13.614], [7.006, 9.18, 5.378], [5.868, 2.868, 6.067], [1.496, 6.551, 7.861], [10.315, 5.756, 6.032], [4.019, 3.908, 12.2], [6.54, 8.529, 10.064], [8.16, 8.385, 6.211], [5.56, 8.542, 11.408], [5.413, 6.932, 11.587], [10.125, 0.452, 6.16], [8.85, 5.644, 6.701], [1.099, 10.293, 11.755], [0.329, 9.528, 6.25], [1.706, 7.87, 9.937], [4.987, 1.571, 8.126], [9.151, 1.563, 11.205], [9.976, 6.215, 10.613], [9.874, 1.693, 7.132], [1.445, 7.035, 12.271], [7.488, 6.005, 12.938], [2.157, 7.042, 5.352], [7.988, 3.472, 12.722], [6.468, 5.737, 11.722], [1.024, 2.614, 10.649], [3.288, 7.436, 14.242], [5.635, 9.435, 7.542], [4.702, 1.822, 6.534], [6.578, 3.609, 8.428], [3.113, 8.473, 7.405], [7.678, 2.163, 11.824], [9.439, 7.652, 16.623], [1.97, 3.516, 8.44], [2.092, 3.676, 10.033], [10.328, 1.296, 8.617], [8.047, 4.34, 6.237], [6.301, 1.91, 9.087], [7.188, 3.207, 6.959], [5.518, 9.542, 5.929], [3.455, 2.091, 22.96], [10.455, 0.621, 24.353], [1.73, 7.503, 19.205], [6.951, 2.091, 22.964], [5.2, 4.578, 24.73], [5.206, 7.02, 24.78], [5.205, 8.462, 21.127], [5.207, 9.828, 24.726], [3.396, 3.499, 19.056], [1.654, 6.118, 20.798], [8.642, 8.62, 21.21], [3.678, 9.826, 20.64], [3.273, 6.161, 18.898], [10.493, 4.924, 20.534], [10.452, 4.619, 22.773], [10.449, 7.342, 22.967], [10.46, 9.87, 22.768], [0.252, 1.14, 20.077], [1.708, 9.825, 24.724], [5.084, 7.132, 18.726], [3.452, 4.62, 22.774], [3.429, 4.845, 20.533], [10.453, 2.094, 22.966], [6.985, 4.602, 20.716], [10.288, 8.55, 19.136], [3.453, 7.34, 22.97], [8.701, 4.578, 24.728], [10.445, 3.504, 19.106], [6.957, 7.338, 22.961], [1.726, 2.327, 19.251], [8.837, 7.137, 18.579], [1.619, 8.284, 17.106], [1.707, 1.767, 24.776], [3.456, 0.621, 24.351], [6.557, 1.473, 16.519], [8.699, 7.023, 24.788], [6.079, 0.665, 18.129], [6.237, 9.134, 12.757], [8.851, 3.458, 21.173], [3.459, 9.865, 22.769], [6.953, 5.872, 24.357], [8.701, 3.208, 23.255], [5.123, 3.524, 21.152], [1.716, 3.537, 21.047], [0.21, 6.119, 18.647], [6.992, 8.129, 18.998], [6.952, 0.623, 24.355], [8.703, 8.458, 23.252], [5.416, 0.458, 20.727], [1.701, 4.575, 24.728], [8.707, 9.831, 24.72], [5.456, 5.826, 20.173], [8.895, 2.203, 19.499], [1.702, 8.456, 23.252], [0.974, 9.615, 14.504], [1.703, 8.915, 20.926], [3.62, 8.627, 19.004], [5.201, 1.772, 24.783], [5.202, 3.21, 23.255], [5.206, 8.456, 23.254], [1.697, 7.017, 24.782], [6.954, 9.868, 22.772], [10.448, 5.871, 24.358], [6.892, 9.557, 20.569], [3.096, 0.958, 19.694], [1.704, 3.209, 23.253], [3.45, 5.87, 24.36], [0.589, 7.136, 14.743], [8.701, 1.771, 24.782], [6.954, 4.616, 22.773], [10.226, 9.821, 20.657], [6.271, 3.434, 17.06], [1.986, 5.232, 15.49], [10.149, 0.294, 13.021], [0.355, 8.799, 15.974], [9.769, 1.604, 14.735], [3.555, 10.392, 13.891], [2.114, 6.217, 14.049], [6.767, 0.047, 15.121], [8.59, 5.863, 20.232], [5.087, 2.096, 19.396], [10.245, 5.637, 16.097], [1.81, 5.218, 10.369], [10.455, 3.562, 16.445], [10.262, 1.862, 16.399], [5.741, 6.096, 17.16], [2.959, 4.897, 12.936], [9.595, 4.953, 14.248], [10.097, 10.22, 16.668], [4.531, 1.662, 15.938], [1.875, 1.922, 14.828], [8.222, 5.459, 17.387], [3.504, 1.512, 14.493], [8.38, 0.397, 20.166], [4.153, 9.201, 11.14], [1.249, 1.541, 17.424], [2.509, 9.073, 12.405], [7.285, 0.998, 12.823]]}, "structure_after_r2SCAN": {"cell_angstrom": [10.5, 10.5, 30.0], "elements": "Si O O O O Si Si O O O Si O Si O O Si Si O Si Si O O O O O O O Si O O Si O O O O O O O Si O Si Si O O Si O Si O O O O Si O O O O Si O O O Si O O Si O O Si O O Si Si Si O Hf Hf O O O O O O O O Hf O Hf O O O O O Hf O Hf O Hf O O O O O Hf Hf O O Hf Hf O O O O O Hf Hf O O O O Hf Hf O O O O Hf Hf O O O O Hf Hf O O Hf Hf O Hf Hf O O O Hf O O Tm Mo O O Mo O O Tm Tm O O Mo O O O O O O O Mo O O O Tm O", "tags": "00000101101101110010101010110010110000110110010101101101111000011010010022122212111111222121212112212111221211122211112212211211122222211221221111111111111111111111111111", "positions_angstrom": [[2.89, 8.423, 5.788], [7.888, 6.806, 6.136], [8.286, 2.009, 7.114], [9.665, 8.575, 5.64], [4.387, 8.602, 5.212], [7.319, 9.662, 13.529], [6.776, 9.222, 8.669], [3.572, 3.178, 10.679], [8.761, 1.342, 17.265], [8.072, 8.752, 7.806], [1.149, 6.464, 10.736], [9.364, 3.591, 9.751], [1.938, 3.24, 6.855], [7.028, 0.377, 9.049], [6.887, 4.291, 14.997], [8.969, 5.171, 9.838], [1.843, 8.073, 8.329], [3.144, 2.26, 6.375], [7.98, 4.404, 13.794], [1.388, 6.0, 6.33], [6.565, 2.192, 10.654], [4.971, 0.527, 5.623], [4.263, 2.312, 13.097], [1.742, 9.541, 5.431], [7.094, 2.411, 19.385], [8.966, 5.626, 8.324], [7.503, 5.334, 10.459], [6.785, 4.435, 16.615], [0.643, 9.047, 7.788], [0.4, 2.81, 6.551], [10.143, 2.195, 9.992], [2.182, 4.626, 6.092], [5.526, 4.287, 12.009], [8.764, 8.982, 13.527], [7.006, 9.18, 5.378], [5.868, 2.868, 6.067], [1.496, 6.551, 7.861], [10.315, 5.756, 6.032], [4.086, 3.64, 12.151], [6.577, 8.454, 10.031], [8.16, 8.385, 6.211], [5.565, 8.325, 11.323], [5.448, 6.717, 11.478], [10.125, 0.452, 6.16], [8.85, 5.644, 6.701], [1.2, 10.164, 11.72], [0.329, 9.528, 6.25], [1.721, 7.818, 9.941], [4.987, 1.571, 8.126], [9.213, 1.457, 11.131], [10.073, 6.1, 10.6], [9.874, 1.693, 7.132], [1.561, 6.837, 12.252], [7.491, 5.718, 12.97], [2.157, 7.042, 5.352], [7.879, 3.13, 12.754], [6.502, 5.54, 11.71], [1.056, 2.586, 10.662], [3.354, 7.116, 14.272], [5.635, 9.435, 7.542], [4.702, 1.822, 6.534], [6.578, 3.609, 8.428], [3.113, 8.473, 7.405], [7.706, 1.885, 11.767], [9.423, 7.149, 16.521], [1.97, 3.516, 8.44], [2.158, 3.597, 10.022], [10.328, 1.296, 8.617], [8.047, 4.34, 6.237], [6.305, 1.881, 9.068], [7.188, 3.207, 6.959], [5.518, 9.542, 5.929], [3.464, 1.417, 22.832], [10.463, -0.053, 24.226], [1.721, 6.885, 19.068], [6.959, 1.417, 22.837], [5.209, 3.904, 24.602], [5.214, 6.345, 24.653], [5.209, 7.79, 20.964], [5.215, 9.154, 24.599], [3.397, 2.879, 18.933], [1.63, 5.473, 20.669], [8.655, 7.964, 21.089], [3.675, 9.186, 20.519], [3.289, 5.558, 18.841], [10.481, 4.292, 20.405], [10.46, 3.945, 22.645], [10.458, 6.668, 22.84], [10.469, 9.196, 22.641], [0.266, 0.501, 19.959], [1.716, 9.151, 24.596], [5.083, 6.564, 18.727], [3.461, 3.945, 22.647], [3.434, 4.204, 20.417], [10.462, 1.419, 22.839], [6.997, 3.952, 20.594], [10.3, 7.935, 19.026], [3.462, 6.666, 22.843], [8.71, 3.904, 24.601], [10.464, 2.872, 18.999], [6.966, 6.664, 22.834], [1.743, 1.694, 19.152], [8.822, 6.559, 18.443], [1.563, 7.723, 16.966], [1.716, 1.093, 24.649], [3.464, -0.053, 24.224], [6.686, 1.013, 16.449], [8.708, 6.349, 24.66], [6.172, 0.099, 17.988], [6.221, 8.824, 12.716], [8.87, 2.804, 21.056], [3.468, 9.191, 22.642], [6.962, 5.198, 24.229], [8.71, 2.534, 23.128], [5.127, 2.856, 21.032], [1.73, 2.885, 20.942], [0.205, 5.512, 18.496], [7.01, 7.532, 18.898], [6.961, -0.051, 24.228], [8.711, 7.784, 23.125], [5.424, -0.204, 20.593], [1.709, 3.901, 24.601], [8.716, 9.157, 24.593], [5.46, 5.174, 20.11], [8.917, 1.561, 19.377], [1.711, 7.782, 23.125], [0.984, 9.157, 14.383], [1.711, 8.259, 20.812], [3.595, 8.034, 18.872], [5.21, 1.097, 24.655], [5.211, 2.536, 23.127], [5.215, 7.782, 23.126], [1.706, 6.343, 24.655], [6.962, 9.194, 22.644], [10.457, 5.197, 24.231], [6.918, 8.93, 20.454], [3.104, 0.336, 19.621], [1.712, 2.535, 23.125], [3.459, 5.196, 24.232], [0.562, 6.647, 14.594], [8.71, 1.097, 24.654], [6.963, 3.942, 22.646], [10.235, 9.185, 20.54], [6.353, 2.931, 17.029], [2.103, 4.873, 15.442], [10.094, -0.041, 12.858], [0.32, 8.316, 15.83], [9.868, 1.176, 14.631], [3.677, 10.085, 13.832], [2.198, 5.895, 14.018], [6.87, -0.301, 14.982], [8.585, 5.211, 20.087], [5.087, 1.457, 19.272], [10.369, 5.157, 16.058], [1.97, 5.154, 10.336], [10.667, 3.063, 16.404], [10.397, 1.382, 16.288], [5.729, 5.56, 17.162], [2.988, 4.588, 12.874], [9.447, 4.458, 14.361], [10.098, 9.734, 16.554], [4.644, 1.279, 15.873], [1.986, 1.566, 14.822], [8.242, 4.931, 17.24], [3.615, 1.203, 14.431], [8.406, -0.253, 20.043], [4.167, 8.994, 11.064], [1.346, 0.917, 17.311], [2.541, 8.851, 12.371], [7.504, 0.556, 12.632]]}, "notes_on_the_results": {"known_limit": "Where our DFT code holds a lanthanide's 4f shell in the core, it uses pslibrary's PAW files with an added f projector. That projector was set by agreement with VASP, so a repeat in VASP isn't wholly independent. "}, "run_times": ["melt and quench of 2 cells with the learned potential PET-MAD, 64 runs (170 atoms): 2,460 to 6,256 s each on 4 vCPUs (AMD EPYC, Intel Xeon).", "r²SCAN relaxation in our DFT code, 127 runs (170 atoms): 142 to 1,276 s each on 16 vCPUs (AMD EPYC, Intel Xeon).", "HSE06 single point in our DFT code, 4 runs (170 atoms): 620 to 1,234 s each on 16 vCPUs (AMD EPYC, Intel Xeon)."]}